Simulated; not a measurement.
{"title": "Cl₂ breaking the Si–Ge back bond of (*Ge)₂(*GeCl)SiCl, on Si(100)-(2×1), with one Cl on each dimer atom", "sort": "cleavage of a back bond", "process": "chemical etching, by neutral molecules or atoms in a vacuum, with no ions, light or solvent", "equation": "(*Ge)₂(*GeCl)SiCl + Cl₂(g) → (*Ge)(*GeCl)SiCl₂ + *GeCl", "notation": "A star marks an atom that is bound to the rest of the solid, a dot a dangling bond, and (g) one molecule or atom in the gas.", "surface": "Si(100)-(2×1), with one Cl on each dimer atom. Ge took the place of three of the Si atoms that bind the reacting atom to the solid.", "molecules": ["Cl₂, chlorine"], "series": [{"series": "A molecule breaks one of a surface atom's bonds (the proton's relay: none; the surface: Si(100)-(2×1), with one Cl on each dimer atom; the site: 1; the bond: to *Ge (a back bond); the atom's end groups: Cl; the atom's bonds to the solid: 3; the atom's replaced neighbours: 3 Ge)", "what_changes": "the etchant", "here": "Cl₂"}, {"series": "A molecule breaks one of a surface atom's bonds (the etchant: Cl₂; the proton's relay: none; the surface: Si(100)-(2×1), with one Cl on each dimer atom; the site: 1; the atom's end groups: Cl; the atom's bonds to the solid: 3; the atom's replaced neighbours: 3 Ge; the kind of bond: one to the solid)", "what_changes": "the bond", "here": "to *Ge (a back bond)"}, {"series": "A molecule breaks one of a surface atom's bonds (the etchant: Cl₂; the proton's relay: none; the surface: Si(100)-(2×1), with one Cl on each dimer atom; the site: 1; the atom's end groups: Cl; the atom's bonds to the solid: 3; the kind of bond: one to the solid)", "what_changes": "the atom's replaced neighbours, and where an atom has unlike bonds the one that breaks", "here": "3 Ge, bond to *Ge (a back bond)"}, {"series": "A molecule breaks one of a surface atom's bonds (the etchant: Cl₂; the proton's relay: none; the surface: Si(100)-(2×1), with one Cl on each dimer atom; the site: 1; the atom's end groups at first: Cl; the atom's replaced neighbours: 3 Ge; the kind of bond: one to the solid; the earlier steps' gas: Cl₂)", "what_changes": "the number of earlier steps on that atom, and where an atom has unlike bonds the one that breaks", "here": "0, (*Ge)₂(*GeCl)SiCl, bond to *Ge (a back bond)"}, {"series": "A molecule breaks one of a surface atom's bonds (the etchant: X₂; the proton's relay: none; the surface: Si(100)-(2×1), with one X on each dimer atom; the site: 1; the bond: to *Ge (a back bond); the atom's end groups: X; the atom's bonds to the solid: 3; the atom's replaced neighbours: 3 Ge)", "what_changes": "the halogen X", "here": "Cl"}], "method": {"slab": "The slab was cut from the bulk crystal, with 7 atomic layers and an H-capped back. The lowest 2 layers and their H are held. For this record DFT relaxed all but the 32 held atoms of the slab's 80 (Ge₃Si₅₃H₁₆Cl₈), in a periodic cell of 10.87 by 10.87 Å at 90° (1.18 nm²) that is 27.5 Å high. The cell's sides and the held atoms' places were set beforehand, with our DFT code, another plane-wave PAW code.", "dft": "Plane-wave PAW DFT in VASP 6.6.1, with a cutoff of 500 eV, a 2×2 mesh of k-points shifted from Γ by 0.5 and 0.5 of a step, Gaussian smearing of 0.01 eV and a dipole correction. Each gas is one molecule in a box, at the same cutoff. The PAW datasets are VASP's Cl_h, Ge_GW, Ge_d, H_GW and Si, whose projectors are applied in real space on slabs. Of an element's two, the one with the d shell as valence is for its atoms in the bonds that the search named, those that leave, those bound to N, O or F before the step, and a gas's. Structures were converged on r²SCAN+rVV10's own forces, to 0.03 eV/Å unless a doubt says otherwise, by our optimiser, in which a learned potential only chooses the next point. Each energy is then a single point from a fresh start, with its total moment held at a whole number. Where a closed shell on a slab had orbitals that polarise easily, or a narrow gap, a start with opposed moments was tried too, and a triplet if that won, if the gap was narrow or, in r²SCAN+rVV10, if one atom had filled and empty levels close together. A molecule with a small gap was tried at other total moments. Other methods began from r²SCAN+rVV10's moments, and on a slab kept an open shell's total. The lowest state is given, and that search can miss a lower one. The values in HSE06-D3(BJ), rev-vdW-DF2 and RPBE are such single points on r²SCAN+rVV10's structures, and not those methods' own minima or saddles. RPBE has no dispersion term, so can put a state that dispersion binds, as it does a large adsorbed molecule, far too high. Short launches in RPBE start each run, seed its spins, and print the charges of r²SCAN+rVV10's orbitals, which they then hold still. Their energies and forces, of which VASP can warn, aren't used. HSE06's exact exchange is on VASP's coarser grid (PRECFOCK = Fast), which by an estimate puts about 1% of such cases off by 0.02 to 0.05 eV, or over 10% of a small value.", "search": "Paths were searched with the potential PET-MAD (PET-MAD-S 1.6, learned from r²SCAN without spin), with D3(BJ) added. From 2 choices of reacting atoms it relaxed 110 poses with the bonds half made, tried to climb from 22 of them to saddles, and drove the bonds from 26 other starts, and found 1 path. One of the lowest paths was then tried in DFT. A path, or another reaction altogether, may exist. Beside those counts, a second search from 29 new starts, with another learned potential, offered DFT no further path. Paths that begin after some other reaction were refused. That was so for 10 of the first search's tries, so another reaction may come first. Products with no other broken bond were also sought from every side of the bond. A further try sought open lines along which to lead the etchant to the bond, but none looked promising in PET-MAD, so DFT followed none.", "zero_point_terms": "They are harmonic, from the vibrations of 10 atoms at and around the reacting bonds, with all the others held. DFT's are from central differences of 0.03 Å, which soften the turning of an X–H, so that a free H₂'s or HF's reads up to about 200i cm⁻¹. "}, "known_errors": ["Where 17 saddles from the same search were set against experiments, mostly for small molecules on silicon and metals, r²SCAN+rVV10's energy from the gas was off by 0.38 eV on average (70% of their mean size), and too low in 16. Against seven measured activation energies of eliminations from silanes, halodisilanes and germanes in the gas, r²SCAN+rVV10 with zero-point terms was off by 0.18 eV on average (8%), and missed our mark on the changes between like reactions (0.28 eV off, or about 100% of their mean size). On those molecules ωB97M-V (7%) and CCSD(T) (5%) met our marks. The highest step of one atom's removal didn't predict the measured activation energies of eight whole etches of Si and SiO₂, and missed our mark. Three of those, all by halogens or their atoms, had a stage for which no path to a stable product was found, and the other five were off by 0.8 eV on average (about 80%). These checks, and any counts of repeated searches, are from calculations in our DFT code, another code. The quickest 26 of 28 steps that were searched afresh in both codes had the same sort of outcome, though in one a search found only a part of the path. Their r²SCAN+rVV10 barriers and other energies differed by a mean 0.018 eV (under 2%), and by at most 0.05 eV but for two reaction energies (0.13 and 0.28 eV), whose searches probably found different products. The other 2 weren't compared.", "In a random 44 steps with a whole barrier, a harder search from another seed moved that by a mean 0.04 eV (3%), and lowered no highest saddle by over 0.05 eV, but in two it found only a barrier 0.3 or 0.5 eV (5 or 48%) higher. Of eight with a partial or stray path, it lowered one by 1.05 eV (75% of those barriers' mean). Of 11 with no barrier, it gave a saddle in one. ", "Energies are electronic ones, extrapolated to no smearing, with no zero-point, thermal or entropy terms and no spin–orbit coupling. They hold for this slab and coverage, and the slab's size wasn't varied for this case."], "doubts": ["In this step both of the molecule's halves form new bonds. A step in which one atom is taken and the rest escapes as a radical wasn't searched, and may be easier."], "reacting_bonds": {"mechanism_searched": "The reacting Si atom gains Cl, and the Ge atom from which it parts gains Cl.", "where_the_product's_search_began": "directly", "bonds_to_form": ["Si49–Cl81", "Ge41–Cl82"], "bonds_to_break": ["Cl81–Cl82", "Si49–Ge41"]}, "outcome": "No path for this step was found, so the barrier is unknown. The search ended thus: “The etchant had already reacted where the path began.” The product is the lowest that a separate search with the potential found, relaxed by DFT.", "values": [{"quantity": "barrier", "definition": "No path was found.", "eV": null}, {"quantity": "adsorption energy", "definition": "The energy of the adsorbed complex less that of the reactants apart. It's negative where the gas binds, before it reacts. Only places near the reacting sites were searched.", "eV": {"r²SCAN+rVV10": -0.18, "HSE06-D3(BJ)": -0.19, "rev-vdW-DF2": -0.17, "RPBE": 0.1}, "agreement": "The slab's 3 methods with dispersion agree on the sign, and span 0.02 eV, or 11% of r²SCAN+rVV10's value. RPBE, without dispersion, has the opposite sign to r²SCAN+rVV10.", "zero_point_term_to_add_eV": {"r²SCAN+rVV10": 0.01}}, {"quantity": "reaction energy", "definition": "The energy of the surface after the step less that of the reactants apart. It's negative where the step releases energy.", "eV": {"r²SCAN+rVV10": -1.39, "HSE06-D3(BJ)": -1.25, "rev-vdW-DF2": -1.32, "RPBE": 0.07}, "agreement": "The slab's 3 methods with dispersion agree on the sign, and span 0.14 eV, or 10% of r²SCAN+rVV10's value. RPBE, without dispersion, has the opposite sign to r²SCAN+rVV10.", "zero_point_term_to_add_eV": {"r²SCAN+rVV10": 0.04}}], "states": {"about": "All of these are r²SCAN+rVV10's, unless a key names another method. An atom's number is its place in the cell, and a bonded neighbour is any atom within about 1.3 times the sum of the covalent radii, which at a saddle can be a mere contact. Energies count from the surface before the step, with any arriving gas far away. A slab's gap and edges are those of the whole thin slab at its k-points, surface states and underside included, so they aren't the material's own. Those points omit Γ, so they can overstate even the slab's gap, and serve only to compare states. Where a molecule has no bound empty level, its LUMO is a state of its box. The dipole is the whole cell's, and is positive where its positive end is on top. Bader's charges are left out where their basins were doubtful, and on a slab with covalent bonds between like atoms, where their signs can mislead. Hirshfeld's are on another scale, and are usually several times smaller. ", "in_order": [{"state": "the surface before the step", "is": "a minimum", "lengths_Å": {"Si49–Ge41": 2.38}, "bonded_neighbours_Å": {"Ge41": "Si49 2.38, Si50 2.39, Si37 2.40, Si34 2.40", "Si49": "Cl73 2.05, Ge41 2.38, Ge48 2.38, Ge52 2.46"}, "hirshfeld_charges_e": {"Ge41": -0.03, "Si49": 0.11}, "gap_eV": {"r²SCAN+rVV10": 1.52, "HSE06-D3(BJ)": 1.95}, "band_edges_from_the_vacuum_eV": {"r²SCAN+rVV10": {"highest_filled": -6.22, "lowest_empty": -4.7}, "HSE06-D3(BJ)": {"highest_filled": -6.55, "lowest_empty": -4.6}}, "dipole_e_Å": -0.69}, {"state": "the arriving gas", "is": "a molecule of Cl₂", "lengths_Å": {"Cl81–Cl82": 1.99}, "bonded_neighbours_Å": {"Cl81": "Cl82 1.99", "Cl82": "Cl81 1.99"}, "hirshfeld_charges_e": {"Cl81": 0.0, "Cl82": 0.0}, "homo_lumo_gap_eV": {"r²SCAN+rVV10": 3.5, "HSE06-D3(BJ)": 4.8}}, {"state": "the adsorbed complex", "is": "a minimum off the path, the lowest that was found with the gas whole, which may lie at another site", "energy_eV": -0.18, "lengths_Å": {"Cl81–Cl82": 1.99, "Cl81–Cl73": 3.39, "Cl81–Cl80": 3.57}, "bonded_neighbours_Å": {"Cl73": "Si49 2.05", "Cl80": "Si56 2.05", "Cl81": "Cl82 1.99", "Cl82": "Cl81 1.99"}, "hirshfeld_charges_e": {"Cl73": -0.08, "Cl80": -0.09, "Cl81": 0.0, "Cl82": 0.0}, "gap_eV": {"r²SCAN+rVV10": 1.52, "HSE06-D3(BJ)": 1.95}, "dipole_e_Å": -0.7}, {"state": "the surface after the step", "is": "a minimum", "energy_eV": -1.39, "lengths_Å": {"Si49–Cl81": 2.07, "Ge41–Cl82": 2.25, "Cl81–Cl82": 3.09, "Si49–Ge41": 3.81}, "bonded_neighbours_Å": {"Ge41": "Cl82 2.25, Si34 2.37, Si50 2.40, Si37 2.46", "Si49": "Cl73 2.05, Cl81 2.07, Ge52 2.37, Ge48 2.57", "Cl81": "Si49 2.07", "Cl82": "Ge41 2.25"}, "hirshfeld_charges_e": {"Ge41": 0.09, "Si49": 0.19, "Cl81": -0.07, "Cl82": -0.08}, "gap_eV": {"r²SCAN+rVV10": 1.58, "HSE06-D3(BJ)": 2.03}, "band_edges_from_the_vacuum_eV": {"r²SCAN+rVV10": {"highest_filled": -6.26, "lowest_empty": -4.68}, "HSE06-D3(BJ)": {"highest_filled": -6.59, "lowest_empty": -4.56}}, "dipole_e_Å": -0.69}]}, "structures": {"about": "Positions in Å of the reacting groups and the atoms that hold them, with the vacuum along +z. The minima and saddles are r²SCAN+rVV10's. The slab is periodic in its plane, so two bonded atoms may be printed a cell apart.", "the surface before the step": "Si34 2.70 8.17 12.45; Si37 5.45 5.42 12.24; Ge41 4.14 6.75 13.76; Ge48 1.40 4.02 13.76; Si49 3.20 4.95 15.01; Si50 5.98 7.66 14.97; Ge52 4.94 3.21 14.95; Cl73 2.73 5.42 16.94", "the surface after the step": "Si34 2.71 8.31 12.28; Si37 5.33 5.40 12.34; Ge41 4.15 7.08 13.68; Ge48 1.56 3.95 14.01; Si49 3.33 4.06 15.86; Si50 6.03 7.76 14.99; Ge52 5.15 2.83 14.96; Cl73 2.59 2.91 17.39; Cl81 4.37 5.47 16.97; Cl82 2.39 6.89 15.07"}, "run_times": ["search for the step's paths with the learned potential PET-MAD and D3(BJ), 2 runs (82 atoms): 996 to 4,388 s each on 16 vCPUs (AMD EPYC, Intel Xeon).", "starts for a second search with the learned potential PET-MAD and D3(BJ), 2 runs (82 atoms): 117 to 187 s each on 8 vCPUs (Intel Xeon).", "searches for saddles and their ends with a learned potential, and not DFT, 2 runs (82 atoms): 50 to 302 s each on one shared H100.", "search for the lowest product with the learned potential PET-MAD and D3(BJ) (82 atoms): 135 s on 16 vCPUs (Intel Xeon).", "single points of a molecule or a capped cluster in HSE06-D3(BJ), ωB97M-V, r²SCAN+rVV10, in a triple-zeta basis, in PySCF, 4 runs (23 to 25 atoms): 272 to 417 s each on 16 vCPUs (Intel Xeon).", "single points of a molecule or a capped cluster in HSE06-D3(BJ), ωB97M-V, r²SCAN+rVV10, in a triple-zeta basis, in PySCF (2 atoms): 11 s on 8 vCPUs (Intel Xeon).", "search for open lines to the bond with the learned potential PET-MAD and D3(BJ) (82 atoms): 238 s on 16 vCPUs (AMD EPYC).", "search for an intact product with the learned potential PET-MAD and D3(BJ) (82 atoms): 269 s on 16 vCPUs (AMD EPYC)."]}